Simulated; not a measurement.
{"formula": "In3GeO6", "space_group": "Cmc2_1", "property": "Seebeck coefficient against doping and temperature", "of": {"carriers": "holes"}, "method": {"name": "Boltzmann equation at a constant relaxation time, on r²SCAN's bands with spin–orbit coupling", "program": "The DFT code and BoltzTraP2 26.3.1", "known_error": "In our tests on six undoped semimetals at 300 K, it had the wrong sign in four, and missed the measured coefficients by 9 to 177 μV/K. In later tests with the DFT code on ScAs and WSi₂, whose bands overlap by over 1 eV, it had the right signs, and missed their small coefficients by up to 7 μV/K. Our only test on a doped crystal whose bands overlap by over 0.1 eV in r²SCAN was Cu₃SbSe₄, which is really a semiconductor, and there it missed measured coefficients by up to 340 μV/K."}, "notes": ["Each mass is that of one parabolic band with as many holes and the same conductivity or Seebeck coefficient. Those are of the holes alone, and count the undoped crystal's own among them.", "The values without an axis are for grains of all orientations side by side.", "While one sign of carrier conducts, the coefficient depends on how the relaxation time changes with energy, and not on its length. The second set of values has scattering in proportion to the density of states, which in doped crystals missed measurements by more, nearly always falling short, and sometimes had the wrong sign. Among undoped semimetals it had the measured sign in CoSi, NbP, NbAs, TaAs and ScAs, but on r²SCAN's bands not in Fe₂VAl.", "Doping only moves the Fermi level in the static crystal's bands, which is crude at 10²¹ per cm³. Phonon drag and polarons are left out, and whether the crystal can be so doped or so heated isn't calculated."], "caution": "Some of these results are doubtful; see the notes after them.", "structure": {"cell": {"a": 8.679, "b": 10.659, "c": 5.596}, "sites": [["In", "4a", 0, 0.0873, 0], ["In", "8b", 0.2068, 0.3834, 0.0292], ["Ge", "4a", 0, 0.3335, 0.5355], ["O", "4a", 0, 0.2775, 0.8451], ["O", "4a", 0, 0.4984, 0.5668], ["O", "8b", 0.163, 0.0093, 0.2584], ["O", "8b", 0.1644, 0.2794, 0.3796]], "relaxed_in": "r²SCAN", "starting_structure": "a calculated one from the Alexandria database"}, "values": {"net_doping_per_cm3": [1e+18, 1e+19, 1e+20, 1e+21], "seebeck_coefficient_microvolt_per_K": {"300 K": [0, 0, -1, -3], "600 K": [-1, -1, -2, -5], "900 K": [-2, -2, -2, -6]}, "seebeck_coefficient_with_scattering_by_density_of_states_microvolt_per_K": {"300 K": [5, 5, 4, 5], "600 K": [10, 10, 10, 10], "900 K": [16, 16, 16, 14]}, "seebeck_coefficient_by_axis_microvolt_per_K": {"a": {"300 K": [0, 0, 0, -3], "600 K": [0, 0, 0, -5], "900 K": [1, 1, 0, -6]}, "b": {"300 K": [1, 1, 1, -3], "600 K": [1, 1, 1, -3], "900 K": [0, 0, 0, -3]}, "c": {"300 K": [-2, -2, -2, -3], "600 K": [-4, -4, -4, -5], "900 K": [-5, -5, -6, -8]}}, "conductivity_over_relaxation_time_1e18_per_ohm_m_s": {"300 K": [190, 190, 190, 190], "600 K": [190, 190, 190, 180], "900 K": [190, 190, 190, 180]}, "conductivity_over_relaxation_time_by_axis_1e18_per_ohm_m_s": {"a": {"300 K": [160, 160, 160, 150], "600 K": [160, 160, 160, 150], "900 K": [150, 150, 150, 150]}, "b": {"300 K": [170, 170, 170, 170], "600 K": [170, 170, 170, 170], "900 K": [170, 170, 170, 170]}, "c": {"300 K": [240, 240, 240, 230], "600 K": [240, 240, 240, 230], "900 K": [240, 240, 240, 230]}}, "undoped_seebeck_coefficient_microvolt_per_K": {"300 K": 0, "600 K": -1, "900 K": -2}, "undoped_seebeck_coefficient_with_scattering_by_density_of_states_microvolt_per_K": {"300 K": 5, "600 K": 10, "900 K": 16}, "undoped_seebeck_coefficient_by_axis_microvolt_per_K": {"a": {"300 K": 0, "600 K": 0, "900 K": 1}, "b": {"300 K": 1, "600 K": 1, "900 K": 0}, "c": {"300 K": -2, "600 K": -4, "900 K": -5}}, "undoped_conductivity_over_relaxation_time_1e18_per_ohm_m_s": {"300 K": 190, "600 K": 190, "900 K": 190}, "undoped_conductivity_over_relaxation_time_by_axis_1e18_per_ohm_m_s": {"a": {"300 K": 160, "600 K": 160, "900 K": 150}, "b": {"300 K": 170, "600 K": 170, "900 K": 170}, "c": {"300 K": 240, "600 K": 240, "900 K": 240}}, "undoped_carriers_of_each_sign_per_cm3": {"300 K": 1.3e+21, "600 K": 1.4e+21, "900 K": 1.4e+21}, "fermi_level_below_the_valence_band_top_eV": {"300 K": [0.71, 0.71, 0.73, 0.85], "600 K": [0.71, 0.72, 0.73, 0.86], "900 K": [0.72, 0.72, 0.73, 0.86]}, "conductivity_mass_in_electron_masses": {"300 K": [0.46, 0.46, 0.46, 0.5], "600 K": [0.46, 0.46, 0.46, 0.5], "900 K": [0.47, 0.47, 0.47, 0.51]}, "seebeck_mass_in_electron_masses": {"300 K": [0.47, 0.47, 0.47, 0.49], "600 K": [0.48, 0.48, 0.48, 0.47], "900 K": [0.48, 0.48, 0.48, 0.45]}, "overlap_of_these_bands_eV": 1.46}, "ground_state": {"method": "r²SCAN", "program": "dft", "energy_above_hull_meV_per_atom": 131, "magnetic_order": "none"}, "notes_on_the_results": {"notes": ["The undoped crystal's own electrons and holes change the coefficient by 10 μV/K or more up to 10²¹ per cm³ at 300 K, up to 10²¹ at 600 K and up to 10²¹ at 900 K, and the second set's often at heavier doping and lower temperature too. Those values, of which some even have their sign reversed, hang on the overlap, and on giving electrons and holes the same relaxation time. r²SCAN can close a real gap. HSE06 gives these bands no gap.", "The bands have an overlap of 1.46 eV, against an overlap of 1.46 eV without spin–orbit coupling. A narrow gap or an overlap can change much with the method, and these results with it.", "Within 0.3 eV of their top, the valence bands have maxima at a point near k = (0.07, 1, 0.5) (2 valleys, in one spin–orbit branch) and at the zone-boundary point k = (0, 1, 0.5) (one valley, in one spin–orbit branch). Here k is in the reciprocal axes of the conventional cell. Valleys with a barrier of under 15 meV between them count as one. Where the coupling parts the spins, a valley that is named for a point may lie beside it.", "BoltzTraP2 interpolated the bands from 746 k-points that symmetry leaves distinct, and misses further points in and around the overlap by about 5 meV.", "If the real crystal has a gap, even HSE06 may leave it too narrow or closed, since the structure was relaxed without one, which can move the bonds that set it.", "The undoped values hang on the overlap, and the coefficient above all on the assumption that electrons and holes have the same relaxation time. At 600 and 900 K the two sets disagree even in its sign, so the bands alone don't settle it.", "No doping that was calculated gives the coefficient the carriers' own sign, so they have no power factor."]}, "run_times": {"this_property": ["r²SCAN+SOC single point with band energies, 7 runs (20 atoms, 200 k-points): from 53 s (bands at 39 k-points) to 2.1 min (bands at 129 k-points) on 16 vCPUs (AMD EPYC), summing to 12 min.", "BoltzTraP2, band interpolation and Boltzmann transport (20 atoms, 12 bands, 746 irreducible k-points): 23 s on 4 vCPUs (AMD EPYC).", "BoltzTraP2, band interpolation and search for valleys (20 atoms, 12 bands, 746 irreducible k-points): 19 s on 4 vCPUs (AMD EPYC).", "Together these used 3.2 vCPU-hours."]}}